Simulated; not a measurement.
{"formula": "Sc2AlGe2", "space_group": "Immm", "property": "optical response and colour of a metal", "method": {"name": "r²SCAN", "program": "dft", "known_error": "In our tests on 21 metals, its reflectance near 633 nm missed the measured one by 4 percentage points in the median, but by 19 to 28 in copper, TiN and AuAl₂, and in an earlier test by 38 in VN."}, "notes": ["The spectrum is that of independent particles, without local fields or spin–orbit coupling. The free electrons' damping isn't calculated, but taken as 0.1 eV. The transitions between bands are smeared by 0.1 eV, and their lifetimes, which would smooth peaks and dips, are left out.", "A reflectance is a flat surface's at normal incidence, and the colour is that of its mirror reflection in daylight. They and ε are means over polarisations. The film is free-standing and has that mean ε, and the sunlight is AM1.5G. The sphere is far smaller than the wavelength, and a value for a range is a mean over photon energy.", "The lowest plasmon is taken as the first energy at which ε₁ rises through zero with an ε₂ under 2, or under 5 if that zero is sharp. The strongest peak of energy loss can lie far higher. Over 8 eV ε₁ often grazes zero, so the plasmon can be many eV wide, and another zero could have counted. Its energy hasn't been tested against measurement."], "caution": "The crystal's structure or ground state is in some doubt; see the notes after the results.", "values": {"unscreened_plasma_energy_of_free_electrons_eV": 4.71, "least_unscreened_plasma_energy_over_polarisations_eV": 3.24, "polarisation_of_plasmon_and_onset": "along b", "lowest_plasmon_eV": 15.74, "interband_onset_eV": null, "reflectance_percent": {"450 nm": 48, "550 nm": 52, "633 nm": 54, "650 nm": 54}, "permittivity_at_633_nm": {"ε1": 2.4, "ε2": 19}, "interband_ε2": {"0.5 eV": 18, "0.75 eV": 16, "1 eV": 21, "1.25 eV": 22, "1.5 eV": 21, "2 eV": 18, "3 eV": 15, "5 eV": 9.7}, "colour_CIELAB": {"L*": 77, "a*": 1, "b*": 4, "C*": 4}, "sunlight_absorbed_by_an_opaque_piece_percent": 46, "daylight_through_a_10_nm_film_percent": 26, "width_of_hyperbolic_range_eV": 0.0, "absorption_of_a_small_sphere_in_water_um2_per_um3": {"400 to 700 nm": 13, "700 to 1350 nm": 4.8}, "mean_interband_ε2_from_800_to_2500_nm": 19}, "structure": {"cell": {"a": 3.941, "b": 5.793, "c": 8.087}, "sites": [["Sc", "4i", 0, 0, 0.2894], ["Al", "2b", 0, 0.5, 0.5], ["Ge", "4g", 0, 0.2841, 0]], "relaxed_in": "r²SCAN", "starting_structure": "a calculated one from the Alexandria database"}, "ground_state": {"method": "r²SCAN", "program": "dft", "energy_above_hull_meV_per_atom": 24, "magnetic_order": "none"}, "notes_on_the_results": {"notes": ["The free electrons' plasma energy is 4.71 eV (4.2 along a, 6.2 along b and 3.2 along c). The plasmon is given for light polarised along b, where the crystal conducts best. That polarisation's ε₁ first rises through zero at 2.58 eV, but with an ε₂ of 14 that is too damped to count as a plasmon. The lowest zero that is sharp, or has little loss, is the plasmon at 15.74 eV.", "Up to 8 eV, the mean ε₂ of the transitions between bands has a local peak of 22 at 1.2 eV. For light polarised along b, the ε₂ of the transitions between bands is already over 1 at 0.3 eV, the lowest energy that is looked at, so no onset is given. A clear window, in which it stays under 1 just above the plasmon, is looked for only where the plasmon lies under 5 eV.", "At 633 nm, by axis, ε is 5.9 + 20i along a, −11 + 20i along b and 12 + 16i along c. Depending on the polarisation, it reflects 50% along a, 66% along b and 45% along c, a contrast of 21 points.", "The absorption of a small sphere of it in water has no strong, clear peak between 0.5 and 5 eV, but rises to 55 μm² per μm³ by 5 eV. The sphere's plasmon needs ε₁ near −3.5 and a small ε₂.", "From 0.68 eV to 2.58 eV, ε₁ is negative for one polarisation and positive for another, and that is the widest of several such stretches. But to count as hyperbolic it has to be larger in size than ε₂ in both, and no such range is 0.05 eV wide. Within that stretch it comes nearest at 0.99 eV, where ε is 8.3 + 22i along a, −21 + 34i along b and 7.7 + 13i along c.", "The remaining notes are on the crystal's structure and ground state.", "Another structure of this formula, one built by analogy with a form of Sc₂AlSi₂, in space group P4/mbm, lies 12 meV per atom below the crystal."]}, "run_times": {"this_property": ["r²SCAN single point with independent-particle optics (5 atoms, 648 k-points, 324-point k-mesh for the optics, 66 bands, k·p interpolation between the k-points): 84 s on 4 vCPUs (Intel Xeon)."]}}